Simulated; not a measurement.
{"formula": "RbK3Zn2Pb2", "space_group": "Pm", "property": "effective masses", "method": {"name": "r²SCAN without spin–orbit coupling or phonons, as the bare bands' conductivity masses, averaged over each edge's carriers at 300 K", "program": "The DFT code and BoltzTraP2 26.3.1", "known_error": "In our tests against HSE06 with spin–orbit coupling, r²SCAN's mean masses were 8% off for the electrons of 12 semiconductors and 13% off for the holes of nine, which were mostly too light."}, "notes": ["A carrier's mass is the harmonic mean over directions.", "The distance to the next band is the least at one k-point, among the states within 0.1 eV of the edge.", "Spin–orbit coupling on its heavy atoms can change the masses markedly.", "Coordinates of k are in the reciprocal axes of the conventional cell.", "The remaining notes are on the crystal's structure and ground state.", "Without spin–orbit coupling, the gap in r²SCAN of a compound of Pb, Bi or Po can be far wider than the real one, as it is in PbTe and Bi₂Te₃."], "values": {"electron_mass_mₑ": 0.65, "electron_masses_by_direction_mₑ": {"along b": 0.44, "at 10° from [10−1]": 0.62, "at 13° from [101]": 1.4}, "electron_density_of_states_mass_mₑ": 0.81, "effective_density_of_conduction_states_at_300_K_per_cm3": 1.8e+19, "conduction_bottom_at": "near k = (0.03, 0, 0.04)", "distance_to_the_next_conduction_band_eV": 0.14, "hole_mass_mₑ": 0.99, "hole_masses_by_direction_mₑ": {"at 12° from [10−1]": 0.62, "along b": 0.91, "at 14° from [101]": 3.1}, "hole_density_of_states_mass_mₑ": 1.2, "effective_density_of_valence_states_at_300_K_per_cm3": 3.2e+19, "valence_top_at": "zone-boundary point k = (0.5, 0, −0.5)", "distance_to_the_next_valence_band_eV": 0.48}, "structure": {"cell": {"a": 6.801, "b": 6.506, "c": 7.073, "beta": 106.68}, "sites": [["Rb", "1a", 0, 0, 0], ["K", "1a", 0.343, 0, 0.6644], ["K", "1b", 0.0543, 0.5, 0.3488], ["K", "1b", 0.7081, 0.5, 0.6805], ["Zn", "2c", 0.531, 0.2501, 0.1727], ["Pb", "1a", 0.7719, 0, 0.4364], ["Pb", "1b", 0.2815, 0.5, 0.9158]], "relaxed_in": "r²SCAN", "starting_structure": "a calculated one from the Open Quantum Materials Database"}, "ground_state": {"method": "r²SCAN", "program": "dft", "energy_above_hull_meV_per_atom": 7, "magnetic_order": "none"}, "run_times": {"this_property": ["r²SCAN single point with band energies, 2 runs (8 atoms, 80 k-points): 27 s (bands at 1 k-point) and 53 s (bands at 60 k-points) on 4 vCPUs (Intel Xeon).", "r²SCAN single point with band energies, 5 runs (8 atoms, 80 k-points): from 7 s (bands at 118 k-points) to 42 s (bands at 320 k-points) on 16 vCPUs, summing to 1.8 min.", "BoltzTraP2, band interpolation and Boltzmann transport (8 atoms, 4 bands, 676 irreducible k-points): 17 s on 4 vCPUs (AMD EPYC).", "Together these used 36 vCPU-minutes."]}}